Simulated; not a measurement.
{"material": "amorphous Sb₂₇Se₇₃", "nominal_atomic_percent": {"Sb": 27.0, "Se": 73.0}, "how_its_cells_were_made": "A learned potential (a NEP) made 4 melts of about 100 atoms. Molecular dynamics on the forces of r²SCAN+rVV10, by our DFT code at Γ and a low cutoff, cooled them from 1200 to 300 K at 14 K/ps, under 0.3 GPa. The same functional and build, without spin, then relaxed each glass's atoms and volume at 0 K. The load was chosen to bring six trial glasses near their measured densities when a learned potential cooled them. So fast a quench leaves more disorder than a real glass has, and keeps some of its melt's bonds. The composition may really crystallise or unmix.", "cell": "Number 3 of 4. One cell's values scatter about the glass's.", "atoms_in_the_cell": {"Sb": 26, "Se": 71}, "structure": {"method": "A quench on DFT's forces, last relaxed in r²SCAN+rVV10 by our DFT code.", "cubic_cell_side_angstrom": 14.402, "positions_angstrom": {"Sb": [[13.92, 12.8, 13.31], [12.71, 6.36, 3.83], [6.44, 0.12, 8.36], [6.15, 10.95, 6.54], [0.55, 3.66, 10.64], [12.03, 14.22, 2.01], [2.64, 10.5, 0.64], [7.65, 4.78, 13.51], [1.94, 12.76, 3.5], [8.1, 2.91, 5.64], [10.15, 0.68, 9.17], [5.01, 4.1, 2.47], [1.61, 5.59, 0.65], [3.93, 7.92, 5.36], [10.48, 7.04, 7.71], [13.4, 2.55, 13.74], [9.97, 2.91, 1.46], [9.55, 7.41, 1.01], [3.7, 0.65, 0.68], [4.03, 3.17, 6.73], [14.01, 7.14, 8.44], [10.84, 13.18, 5.56], [6.51, 7.02, 8.1], [8.68, 10.24, 3.81], [5.06, 12.51, 12.89], [12.2, 10.39, 10.54]], "Se": [[2.88, 1.82, 9.03], [12.36, 9.28, 12.89], [6.24, 7.29, 10.66], [11.96, 12.81, 11.66], [6.99, 10.09, 0.92], [3.55, 6.81, 13.72], [9.82, 12.25, 14.02], [10.32, 2.09, 7.01], [1.65, 13.5, 11.81], [2.46, 5.31, 7.17], [4.52, 1.52, 2.97], [10.2, 5.3, 13.94], [12.45, 8.3, 6.62], [13.14, 4.34, 7.03], [2.82, 6.08, 11.6], [4.37, 1.38, 10.78], [8.76, 9.14, 7.73], [3.1, 11.6, 11.47], [11.44, 11.73, 1.21], [1.32, 8.15, 5.66], [9.68, 0.51, 2.78], [4.46, 10.33, 4.66], [4.05, 12.34, 1.94], [13.52, 13.44, 8.69], [1.21, 0.24, 1.66], [0.75, 10.39, 5.47], [2.69, 5.17, 3.04], [4.56, 3.09, 12.36], [13.22, 2.84, 8.86], [4.67, 12.83, 7.54], [1.07, 13.39, 7.36], [8.22, 1.8, 10.58], [0.77, 4.21, 5.87], [13.33, 4.76, 12.43], [12.11, 11.94, 7.56], [0.9, 7.91, 1.74], [7.5, 12.33, 4.73], [9.03, 9.08, 12.23], [6.33, 1.05, 5.89], [13.48, 2.76, 3.3], [6.8, 6.59, 0.73], [4.37, 8.41, 7.93], [13.01, 4.57, 1.82], [11.82, 7.14, 9.94], [0.77, 7.27, 11.39], [8.68, 5.99, 2.99], [10.42, 5.41, 4.62], [3.17, 8.47, 2.19], [0.49, 11.22, 2.09], [1.35, 2.32, 2.93], [6.89, 12.68, 11.05], [8.67, 13.16, 8.18], [8.5, 7.01, 11.25], [7.85, 3.77, 8.12], [5.55, 4.31, 8.59], [0.08, 10.27, 13.02], [2.78, 2.93, 13.96], [9.57, 10.47, 10.41], [14.05, 1.34, 11.47], [10.93, 1.75, 13.69], [11.02, 10.72, 4.71], [13.13, 13.76, 4.34], [7.54, 2.63, 0.63], [11.95, 8.08, 2.14], [8.06, 8.34, 5.54], [1.71, 11.17, 7.55], [5.76, 4.64, 4.91], [8.21, 14.38, 12.09], [5.36, 9.99, 13.54], [0.94, 9.0, 9.78], [7.81, 12.29, 0.92]]}}, "density": {"method": "The volume that r²SCAN+rVV10 gave in our DFT code, after its own quench.", "known_error": "It wasn't checked against measurements of glasses with Sb or Te.", "g_per_cm3": 4.88}, "thermal_conductivity": {"method": "Calculated by the harmonic theory of Allen and Feldman, in r²SCAN+rVV10 without spin, by our plane-wave PAW DFT code. That relaxed the cell's atoms again at its volume, to 0.003 eV/Å, and found its force constants by perturbation theory, at 300 eV and Γ. They were interpolated to 4×4×4 wavevectors, with the long-ranged forces of the Born charges. A mode's diffusivity sums its couplings to the others by the heat flux, and we gave that sum's delta function a Gaussian's standard deviation of 0.34 meV, which is four spacings of the lower half of the modes. The modes have Bose–Einstein statistics, and the structure is frozen at every temperature. Anharmonicity, the long free paths of sound waves, any electrons' heat and a film's interfaces are left out.", "known_error": "It usually reads low, and it failed its check on changes. For about 35 chalcogenide glasses and films at room temperature, it gave a median of about 0.75 of the measured value, and 0.6 to 1.15 for eight in ten. Most bulk selenides read about 0.7, as did Ge₂Sb₂Te₅, the best-measured film, while one laboratory's films and two Te-rich glasses mostly read high. It followed the changes among bulk Ge–Ga–Se glasses, but among like tellurides it did worse than assuming none. Other temperatures are unchecked, and many such glasses soften or crystallise below 600 K. Those checks were on cells that learned potentials had cooled, and none has tested cells that DFT cooled.", "at_300_k_w_per_m_k": 0.147, "along_x_y_and_z_at_300_k_w_per_m_k": [0.153, 0.146, 0.141], "by_temperature_w_per_m_k": {"100 K": 0.134, "150 K": 0.141, "200 K": 0.144, "250 K": 0.146, "300 K": 0.147, "400 K": 0.147, "500 K": 0.148, "600 K": 0.148}}, "dielectric_response": {"method": "Perturbation theory in r²SCAN+rVV10 by our DFT code, on one shifted k-point, with the ions' part from the harmonic modes at Γ. One soft mode can dominate that part in a cell.", "known_error": "These weren't checked against measurements, and defect levels in a quenched cell's gap can inflate them. In 99 chalcogenide cells the electronic constant was a median 6% above that of a method in VASP, and the static one 9%. In this cell, the program warned that the k-points may be too few for this response.", "electronic_dielectric_constant": 9.58, "static_dielectric_constant": 20.0, "mean_born_charges_e": {"Sb": 2.96, "Se": -1.08}}, "run_times": ["r²SCAN+rVV10 relaxation, perturbation theory with a field and Allen–Feldman sums in our DFT code (97 atoms): 2,764 s on 16 vCPUs (Intel Xeon)."]}